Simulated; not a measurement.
{"formula": "Zn5Ga6Al", "space_group": "C2/m", "property": "orbital make-up of the electronic states", "method": {"name": "r²SCAN, with Löwdin's projections of the states", "program": "our DFT code", "known_error": "In our tests on 61 crystals, our DFT code and VASP agreed within 0.05 eV on a centre and 1 point on a share nine times in ten, but another choice of orbitals often changes a share by 10 to 60% of itself, and typically moves a centre by 0.1 eV, or by 0.3 for an early metal's d and 0.7 for a metal's p."}, "notes": ["Our DFT code projects the states on free atoms' orbitals, made orthogonal by Löwdin's method, and our own script averages over energy, so counts and shares are approximate.", "A shell's centre is the mean energy of the middle 80% of its filled states, over all its element's atoms, and its marks are the means around their 10% and 90% points. Its count includes its share of the bonds, so a formally empty shell has one too.", "In our tests against measurement (in arXiv:1505.05245 and arXiv:2007.11150), r²SCAN put the d states of Zn and Cd 1.6 to 3.2 eV too high.", "Energies are from the Fermi level, and states are counted down to −17 eV. A shell may have gaps between its marks, so its centre is a mean and needn't be a level. Weight in a distant band can pull a mark far out, and the centre too.", "Densities of states are of both spins, and are converged to about 5%, except beside narrow peaks and in dips. Those at the Fermi level are averaged over about 0.1 eV, so beside a steep edge they take in its tail.", "The rest of the states lies in shells that aren't named, such as most elements' outer s, or in no orbital, as between the atoms. Most metals' empty p shells aren't projected on, so their neighbours' counts and shares take in part of that weight."], "structure": {"cell": {"a": 8.149, "b": 9.202, "c": 5.364, "beta": 102.63}, "sites": [["Zn", "2a", 0, 0, 0], ["Zn", "4g", 0, 0.3412, 0], ["Zn", "4h", 0, 0.1734, 0.5], ["Ga", "4i", 0.243, 0, 0.7431], ["Ga", "8j", 0.2458, 0.1691, 0.2424], ["Al", "2d", 0, 0.5, 0.5]], "relaxed_in": "r²SCAN", "starting_structure": "a calculated one from the Alexandria database"}, "values": {"filled_shells": {"Zn 3d": {"electrons_per_atom": 9.9, "centre_eV": -7.89, "lower_mark_eV": -8.3, "upper_mark_eV": -7.5}, "Ga 4s": {"electrons_per_atom": 1.4, "centre_eV": -6.07, "lower_mark_eV": -10.2, "upper_mark_eV": -1.5}, "Ga 4p": {"electrons_per_atom": 2.5, "centre_eV": -4.04, "lower_mark_eV": -8.9, "upper_mark_eV": -0.8}, "Al 3p": {"electrons_per_atom": 2.2, "centre_eV": -4.75, "lower_mark_eV": -9.5, "upper_mark_eV": -0.9}}, "states_at_the_fermi_level_per_eV_per_atom": 0.27, "mean_states_per_eV_per_atom_in_ranges_from_the_fermi_level": {"−1.5 to 0 eV": 0.29, "−0.3 to 0 eV": 0.28, "0 to 0.3 eV": 0.29, "0 to 1.5 eV": 0.32}, "shares_at_the_fermi_level_percent": {"Ga 4p": 52, "Ga 4s": 16, "Al 3p": 6, "Zn 3d": 2, "the rest": 24}, "states_at_the_fermi_level_per_eV_per_atom_of_its_element": {"Zn 3d": 0.011, "Ga 4s": 0.088, "Ga 4p": 0.28, "Al 3p": 0.2}}, "ground_state": {"method": "r²SCAN", "program": "our DFT code", "energy_above_hull_meV_per_atom": 86, "magnetic_order": "none"}, "notes_on_the_results": {"notes": ["Within 1.5 eV of the Fermi level the density of states, per eV and atom and averaged over about 0.1 eV, is highest (0.36) at +1.35 eV. Within 1.5 eV of the Fermi level it is lowest (0.27) at the Fermi level."]}, "run_times": {"this_property": ["Our DFT code, r²SCAN single point with density of states (12 atoms, 252 k-points, 1,573-point k-mesh for the density of states): 42 s on 16 vCPUs (AMD EPYC)."]}}